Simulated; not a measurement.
{"formula": "La2RhZn3Ga4", "space_group": "P-4m2", "property": "relaxed structure and formation energy", "method": {"name": "r²SCAN", "program": "dft", "known_error": "On alloys and other crystals with few anions or none in our tests, it missed measured formation enthalpies by 0.05 eV per atom and volumes by 1.5% on average. Its competing phases and elements may have used any of our builds. Put on one zero, their energies agreed within 0.13 meV per atom in nine of ten, but about one magnetic run in fifty ended in another state."}, "notes": ["A learned potential took the relaxation's first steps, and DFT finished it. No distortion of lower symmetry was looked for, except any that an order of spins or orbitals brings, so the crystal may be unstable against one.", "The hull is built from a list of measured and predicted phases of these elements, in the same method. Most of those were relaxed by a learned potential and then loosely by DFT, which in a few left the potential's cell as it was.", "In our tests the cohesive energies of 22 transition metals missed by 0.4 eV per atom on average, and a compound carries its elements' errors in proportion.", "The states at the Fermi level are averaged over about 0.1 eV.", "A label such as Zn1 counts that element's sites, in the structure's order.", "The formation energy is relative to double hcp La, fcc Rh, hcp Zn and α-Ga.", "Our list of phases has no other structure of this formula, so none was compared."], "structure": {"cell": {"a": 4.308, "c": 10.416}, "sites": [["La", "2g", 0, 0.5, 0.2458], ["Rh", "1a", 0, 0, 0], ["Zn", "1b", 0.5, 0.5, 0], ["Zn", "2g", 0, 0.5, 0.6347], ["Ga", "1c", 0.5, 0.5, 0.5], ["Ga", "1d", 0, 0, 0.5], ["Ga", "2g", 0, 0.5, 0.8755]], "relaxed_in": "r²SCAN", "before_relaxation": {"source": "a calculated one from the Alexandria database", "space_group": "P-4m2", "cell": {"a": 4.349, "c": 10.449}, "sites": [["La", "2g", 0, 0.5, 0.245], ["Rh", "1a", 0, 0, 0], ["Zn", "1b", 0.5, 0.5, 0], ["Zn", "2g", 0, 0.5, 0.635], ["Ga", "1c", 0.5, 0.5, 0.5], ["Ga", "1d", 0, 0, 0.5], ["Ga", "2g", 0, 0.5, 0.8754]]}}, "values": {"formation_energy_eV_per_atom": -0.606, "energy_above_hull_meV_per_atom": 61, "cohesive_energy_eV_per_atom": 3.51, "band_gap_eV": 0.0, "states_at_fermi_level_per_eV_per_atom": 0.54, "unenhanced_sommerfeld_coefficient_mJ_per_K2_per_mol_of_atoms": 1.27, "density_g_per_cm3": 7.35, "volume_Å3_per_atom": 19.33, "magnetic_order": "none", "dimensions_of_bonding": 3, "is_polar": false, "nearest_neighbours_Å": {"Rh–Ga": 2.51, "Zn–Ga": 2.51, "La–Zn": 3.29}, "neighbours": {"La": "6 Zn (4 at 3.29 and 2 at 3.35 Å), 8 Ga (4 at 3.30 and 4 at 3.41 Å) and 2 Rh at 3.35 Å", "Rh": "4 Ga at 2.51 Å, 4 Zn at 3.05 Å and 4 La at 3.35 Å [distorted cuboctahedron]", "Zn1": "4 Ga at 2.51 Å, 4 Rh at 3.05 Å and 4 La at 3.35 Å [distorted cuboctahedron]", "Zn2": "5 Ga (1 at 2.51 and 4 at 2.57 Å) and 4 La at 3.29 Å", "Ga1 and Ga2": "4 Zn at 2.57 Å, 4 Ga at 3.05 Å and 4 La at 3.41 Å [distorted cuboctahedron]", "Ga3": "3 Zn at 2.51 Å, 2 Rh at 2.51 Å and 4 La at 3.30 Å"}, "lowest_mixture_of_other_formulas": [{"formula": "LaZn2Ga2", "space_group": "I4/mmm", "share_of_atoms": 0.75, "formation_energy_eV_per_atom": -0.59, "structure_is_from": "Alexandria"}, {"formula": "LaRh2Ga2", "space_group": "I4/mmm", "share_of_atoms": 0.25, "formation_energy_eV_per_atom": -0.9, "structure_is_from": "OQMD"}], "energy_above_that_mixture_meV_per_atom": 61}, "notes_on_the_results": {"notes": ["No lower state came from starting with parallel or opposed spins. The first, coarse run had moments, which died in the relaxation."]}, "run_times": {"relaxation_and_ground_state": ["The learned potential PET-MAD, first guess at the structure, which DFT may not use (10 atoms): 11 s on 4 vCPUs (AMD EPYC).", "r²SCAN single point, 9 runs (10 atoms): from 12 s (192 k-points, light settings) to 28 s (192 k-points, spin-polarised, light settings) on 4 vCPUs (AMD EPYC), summing to 2.8 min.", "r²SCAN single point, 3 runs (20 atoms, spin-polarised, light settings): from 12 s (100 k-points) to 19 s (128 k-points) on 16 vCPUs (AMD EPYC), summing to 47 s.", "r²SCAN relaxation, 2 runs (10 atoms, 196 k-points, spin-polarised, 5 steps): 18 to 19 s each on 16 vCPUs (AMD EPYC).", "r²SCAN single point with band energies (10 atoms, 256 k-points, bands at 115 k-points): 15 s on 16 vCPUs (AMD EPYC).", "Together these used 38 vCPU-minutes."]}}